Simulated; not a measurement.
{"formula": "Sc3RhIn3Sn2", "space_group": "P-62m", "property": "electric field gradients and quadrupole couplings", "method": {"name": "r²SCAN", "program": "dft", "known_error": "In our tests on 74 crystals, 83 quadrupole couplings of various elements lay typically 10% from the measured ones, and within 25% four times in five, though small ones can be far off."}, "notes": ["The gradients are for atoms at rest. Vzz is the tensor's principal value of largest size. A coupling is the size of eQVzz/h, for the isotope's tabulated quadrupole moment Q (Stone, IAEA, INDC(NDS)-0833, 2021).", "Spin–orbit coupling is left out, which can move the gradients at and beside In and Sn. In our tests it moved some heavy elements' by next to nothing, and Bi's in Bi₂Se₃ by over half."], "caution": "Some of these results are doubtful; see the notes after them.", "values": {"sites": {"Sc": {"Vzz_1e21_V_per_m2": -1.1, "asymmetry": 0.43, "isotope": "45Sc", "quadrupole_coupling_size_MHz": 5.83, "highest_NQR_line_MHz": 1.23}, "Rh": {"Vzz_1e21_V_per_m2": 2.61, "asymmetry": 0.0}, "In": {"Vzz_1e21_V_per_m2": -14.0, "asymmetry": 0.15, "Vzz_axis": "along c", "isotope": "115In", "quadrupole_coupling_size_MHz": 261, "highest_NQR_line_MHz": 43.5}, "Sn": {"Vzz_1e21_V_per_m2": -11.3, "asymmetry": 0.0}}}, "structure": {"cell": {"a": 7.359, "c": 4.205}, "sites": [["Sc", "3f", 0.3866, 0, 0], ["Rh", "1a", 0, 0, 0], ["In", "3g", 0.7603, 0, 0.5], ["Sn", "2d", "1/3", "2/3", 0.5]], "relaxed_in": "r²SCAN", "starting_structure": "a calculated one from the Alexandria database"}, "ground_state": {"method": "r²SCAN", "program": "dft", "energy_above_hull_meV_per_atom": 30, "magnetic_order": "none"}, "notes_on_the_results": {"notes": ["By Löwdin's projections, In's p orbital along the axis of Vzz holds 0.96 electrons, and the two across it 0.70 each on average. These counts move charge from anions to cations, so they compare only between sites with like neighbours, and to about 0.03 electron. In our tests such counts followed large changes of a gradient, but not always those of about 10%.", "At Sc, Rh and Sn, a coarser mesh of k-points may change the gradient by up to a quarter, or by 0.04 × 10²¹ V/m² where it is small."]}, "run_times": {"this_property": ["r²SCAN single point with electric field gradients (9 atoms, 2,420 k-points): 21 s on 16 vCPUs (AMD EPYC).", "r²SCAN single point with electric field gradients (9 atoms, 1,215 k-points): 46 s on 4 vCPUs (Intel Xeon).", "r²SCAN single point (9 atoms, 588 k-points): 30 s on 4 vCPUs (AMD EPYC).", "Together these used 11 vCPU-minutes."]}}